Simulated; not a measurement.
{"material": "amorphous In₅₉Zn₃₄Ga₇ oxide", "family": "amorphous oxide semiconductors", "design": {"base": "In", "second": "Zn", "second_percent": 34, "third": "Ga", "third_percent": 7, "fourth": null, "fourth_percent": 0}, "nominal_atomic_percent": {"Ga": 3.0, "In": 25.32, "O": 57.08, "Zn": 14.59}, "method": "One cell of this glass, which learned potentials quenched from the melt and DFT then relaxed. One cell's values scatter about the glass's. Springs kept the hot anions from pairing. So fast a quench leaves more disorder than a real glass has, and the composition may really crystallise or unmix. VASP then calculated the cells in r²SCAN+rVV10 at one k-point, without spin. A cell counts as relaxed if no force is over 0.15 eV/Å. A learned potential proposes how the ions follow a strain or a field, and directions in which it slides are pinned. That can leave one cell's modulus a fifth too high. The moduli are Voigt's averages, an upper bound. Neighbours are counted within 1.32 times the cation's usual distance to its three nearest anions, and their means are over the cations. The mean bond length averages each kind of bond's median. The formation energy is from the elements' crystals and molecules, whose runs had their own cutoff and k-meshes, with no correction. The electrons' responses are plain r²SCAN's. ε∞ is from our DFT code, by perturbation theory on a 3×3×3 mesh, with the cells as VASP had relaxed them. The ions' part of κ is VASP's, with Born charges from a finite field at one k-point. The spectrum is VASP's, of independent electrons on a 3×3×3 mesh, with the empty bands raised by HSE06's shift. Tauc's line is fitted where α is 30,000 to 200,000 per cm, and no gap is given where it ends well below the cells' lowest transitions. The index is at 633 nm, from our DFT code's ε∞, with that spectrum's dispersion.", "check_against_measurements": {"summary": "Against measurements on dense films and bulk glasses of oxides and oxynitrides, this method's mean error, and its root-mean-square error in a change, were: density 1% low and 5% (45 cases); Young's modulus 18% low and 21% (29 cases); index 1% high and 3% (34 cases); dielectric constant κ 3% low and 37% (76 cases); Tauc gap 13% low and 23% (31 cases, and 1 with no value). Over amorphous materials of all sorts, they were 1% high and 2% for 50 bond lengths, and 1% high and 13% for 53 coordination numbers. No formation energy or thermal conductivity was compared. Those cases had ε∞ from VASP's finite field at one k-point, so the index and κ with our DFT code's ε∞ haven't been compared with measurements.", "properties": {"density": {"bar": "met", "least_change_taken_as_resolved": "12%"}, "Young's modulus": {"bar": "missed, with an error in a change of 21% (23% among films), against a bar of 11% and 64% for predicting no change", "least_change_taken_as_resolved": "26%"}, "refractive index": {"bar": "missed, with an error in a change of 4.1% among films, against a bar of 3.5% and 19% for predicting no change", "least_change_taken_as_resolved": "7%"}, "dielectric constant κ": {"bar": "missed, with an error in a change of 37% (45% among films), against a bar of 15% and 90% for predicting no change", "least_change_taken_as_resolved": "57%"}, "mean bond length": {"bar": "missed, with an error in a change of 2.7% among films, against a bar of 2% and 22% for predicting no change", "least_change_taken_as_resolved": "4%"}, "mean coordination number": {"bar": "missed, with an error in a change of 13% (15% among films), against a bar of 10% and 69% for predicting no change", "least_change_taken_as_resolved": "17%"}}}, "atoms_in_the_cell": {"Ga": 3, "In": 25, "O": 57, "Zn": 15}, "density_g_per_cm3": 6.503, "youngs_modulus_gpa": 105.15, "mean_coordination": 5.186, "mean_bond_length_angstrom": 2.109, "formation_energy_ev_per_atom": -1.729, "static_dielectric_constant": 17.605, "refractive_index": 2.195, "bulk_modulus_gpa": 108.299, "shear_modulus_gpa": 39.288, "electronic_dielectric_constant": 4.495, "hse06_gap_between_levels_at_gamma_ev": 2.044, "failures": [], "structure_from_the_learned_potential": {"cubic_cell_side_angstrom": 10.855, "positions_angstrom": {"Ga": [[8.925, 9.982, 1.688], [7.873, 5.862, 6.083], [1.211, 5.984, 2.331]], "In": [[10.612, 4.328, 7.858], [6.911, 8.927, 7.167], [4.31, 10.249, 2.128], [9.925, 6.17, 10.658], [3.823, 2.734, 2.854], [3.988, 6.07, 3.71], [9.852, 1.095, 10.667], [6.474, 5.024, 1.552], [1.266, 8.998, 0.321], [1.766, 6.996, 8.646], [0.525, 6.325, 5.456], [9.196, 0.583, 4.509], [1.513, 1.242, 8.94], [1.115, 8.883, 3.566], [3.256, 3.391, 6.114], [9.572, 3.617, 1.996], [4.125, 8.969, 9.481], [3.767, 8.635, 5.803], [6.714, 1.762, 1.748], [9.234, 6.936, 3.067], [1.444, 0.703, 5.372], [5.908, 0.233, 4.961], [4.633, 3.839, 9.701], [6.562, 2.616, 7.22], [6.859, 8.508, 0.277]], "O": [[10.607, 2.457, 8.793], [8.37, 2.431, 0.471], [0.218, 7.551, 1.932], [2.374, 9.433, 2.017], [5.259, 1.189, 3.227], [2.102, 2.404, 4.345], [4.866, 8.656, 0.685], [2.172, 9.673, 5.228], [2.761, 10.547, 9.86], [5.625, 0.385, 0.597], [8.175, 7.362, 10.066], [1.013, 5.198, 9.261], [2.41, 1.465, 7.098], [0.858, 7.707, 6.965], [0.293, 0.084, 3.659], [10.654, 10.342, 1.136], [0.233, 2.299, 1.049], [8.203, 0.466, 2.681], [2.992, 1.207, 1.699], [8.282, 10.215, 10.753], [9.039, 4.887, 9.249], [2.723, 2.751, 10.018], [8.872, 9.377, 7.665], [5.503, 5.759, 10.544], [2.938, 5.535, 1.858], [8.006, 8.467, 2.146], [4.163, 4.13, 4.32], [5.552, 6.642, 2.458], [4.868, 6.957, 5.384], [6.56, 3.976, 8.854], [4.923, 9.347, 3.915], [6.827, 6.78, 7.382], [9.714, 2.704, 3.998], [10.754, 10.736, 9.236], [5.14, 3.315, 1.097], [7.716, 6.602, 4.424], [8.591, 5.562, 1.482], [9.646, 5.543, 6.44], [10.295, 8.095, 4.611], [0.279, 4.921, 1.024], [4.028, 4.538, 7.72], [3.683, 7.705, 7.815], [7.412, 3.512, 2.733], [7.369, 9.521, 5.182], [2.731, 7.616, 10.407], [10.411, 0.201, 6.21], [2.075, 6.934, 4.065], [5.037, 10.062, 6.736], [6.158, 9.346, 9.148], [10.814, 5.26, 3.603], [5.061, 1.622, 9.055], [7.871, 1.445, 8.545], [7.093, 4.223, 6.003], [0.065, 7.875, 9.875], [7.575, 1.503, 5.524], [4.914, 1.942, 6.119], [1.24, 4.346, 6.198]], "Zn": [[6.587, 0.397, 9.675], [3.886, 1.218, 10.745], [9.419, 0.565, 7.808], [1.32, 3.799, 10.751], [4.902, 6.12, 7.149], [0.485, 3.534, 4.549], [7.182, 5.88, 9.167], [7.816, 3.256, 4.565], [4.106, 6.762, 0.785], [10.309, 8.965, 6.419], [1.11, 0.871, 2.084], [8.188, 3.193, 9.574], [6.466, 8.054, 3.956], [9.389, 8.982, 9.457], [4.217, 0.771, 7.55]]}}, "structure_relaxed_by_dft": {"cubic_cell_side_angstrom": 10.829, "positions_angstrom": {"Ga": [[8.871, 9.936, 1.707], [7.938, 5.917, 6.115], [1.228, 5.964, 2.337]], "In": [[10.528, 4.335, 7.835], [6.891, 8.93, 7.127], [4.259, 10.222, 2.145], [9.938, 6.156, 10.658], [3.763, 2.789, 2.828], [4.024, 6.081, 3.714], [9.762, 1.038, 10.632], [6.468, 5.003, 1.54], [1.249, 9.051, 0.205], [1.776, 6.947, 8.606], [0.597, 6.357, 5.452], [9.081, 0.426, 4.55], [1.489, 1.261, 8.898], [1.098, 8.892, 3.488], [3.229, 3.388, 6.107], [9.533, 3.565, 1.974], [4.12, 8.941, 9.497], [3.643, 8.586, 5.857], [6.649, 1.75, 1.772], [9.231, 6.882, 3.073], [1.4, 0.725, 5.325], [5.849, 0.237, 4.93], [4.613, 3.811, 9.673], [6.582, 2.597, 7.192], [6.812, 8.426, 0.297]], "O": [[10.518, 2.398, 8.608], [8.306, 2.392, 0.488], [0.191, 7.501, 1.881], [2.345, 9.414, 1.93], [5.171, 1.222, 3.233], [2.087, 2.436, 4.33], [4.833, 8.616, 0.7], [2.342, 9.799, 4.965], [2.719, 10.504, 9.831], [5.576, 0.358, 0.623], [8.172, 7.321, 10.087], [0.982, 5.174, 9.247], [2.395, 1.45, 7.058], [1.132, 7.842, 6.847], [0.221, 0.072, 3.639], [10.595, 10.294, 1.137], [0.2, 2.269, 0.959], [8.121, 0.445, 2.688], [2.93, 1.24, 1.699], [8.231, 10.159, 10.738], [9.012, 4.845, 9.285], [2.696, 2.747, 9.963], [8.858, 9.339, 7.634], [5.501, 5.756, 10.514], [2.953, 5.441, 1.878], [7.967, 8.404, 2.17], [4.167, 4.143, 4.339], [5.568, 6.625, 2.443], [4.819, 6.963, 5.412], [6.52, 3.955, 8.816], [4.98, 9.316, 3.872], [6.815, 6.782, 7.379], [9.71, 2.64, 3.94], [10.758, 10.688, 9.241], [5.115, 3.309, 1.064], [7.703, 6.592, 4.436], [8.58, 5.51, 1.488], [9.718, 5.865, 6.622], [10.301, 8.094, 4.6], [0.289, 4.876, 1.061], [3.975, 4.549, 7.721], [3.717, 7.676, 7.844], [7.358, 3.497, 2.751], [7.437, 9.577, 5.149], [2.697, 7.573, 10.387], [10.401, 0.17, 6.205], [2.099, 6.956, 4.005], [5.013, 10.021, 6.689], [6.147, 9.3, 9.122], [10.789, 5.277, 3.646], [5.015, 1.591, 9.055], [7.839, 1.405, 8.555], [7.48, 4.157, 6.135], [0.065, 7.844, 9.777], [7.528, 1.493, 5.513], [4.904, 1.978, 6.125], [1.208, 4.362, 6.194]], "Zn": [[6.545, 0.369, 9.678], [3.844, 1.211, 10.738], [9.423, 0.6, 7.79], [1.319, 3.777, 10.747], [4.898, 6.118, 7.169], [0.455, 3.53, 4.54], [7.177, 5.856, 9.149], [7.87, 3.226, 4.551], [4.067, 6.721, 0.78], [10.327, 8.916, 6.441], [1.056, 0.882, 2.074], [8.132, 3.169, 9.57], [6.508, 8.074, 3.886], [9.31, 8.917, 9.426], [4.204, 0.761, 7.522]]}}, "run_times": ["r²SCAN response to a field in our DFT code, 4 runs (98 to 100 atoms): 27 to 39 s each on one H100."]}